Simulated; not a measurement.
{"formula": "YCo2CP", "space_group": "Cmcm", "property": "Bader charges", "method": {"name": "r²SCAN, with Bader's analysis of the density", "program": "our DFT code", "known_error": "In our tests on over 100 crystals, our DFT code's and VASP's mean charges of an element differed by 0.01 e in the median, and by about 0.3 e at most, in perchlorates, where our DFT code's match a calculation with all the electrons."}, "notes": ["A Bader charge is not an oxidation state: in a salt it's usually smaller, and in an alloy it also counts how the atoms share the space.", "Our own script averages the atoms' charges, and gives any maximum of the density on a bond between two like atoms of a non-metal or metalloid to those atoms.", "Electrons between the atoms, as in an electride, count as an atom's unless the density has a maximum there.", "The remaining notes are on the crystal's structure and ground state.", "r²SCAN puts the magnetic metals Cr, Fe and Co too low in energy beside many of their compounds, so one that has been made can seem unstable, most of all where that element is among its competing phases."], "caution": "The crystal's structure or ground state is in some doubt; see the notes after the results.", "structure": {"cell": {"a": 3.659, "b": 10.411, "c": 6.585}, "sites": [["Y", "4c", 0, 0.4542, 0.25], ["Co", "8f", 0, 0.1664, 0.0552], ["C", "4a", 0, 0, 0], ["P", "4c", 0, 0.7301, 0.25]], "relaxed_in": "r²SCAN", "starting_structure": "a calculated one, made by putting other elements into a structure from the Materials Project or the Crystallography Open Database and relaxing it with the learned potential PET-OMat"}, "values": {"mean_charges_e": {"Y": 1.8, "Co": 0.18, "C": -1.33, "P": -0.84}, "mean_basin_volumes_Å3": {"Y": 12.9, "Co": 10.9, "C": 11.9, "P": 16.0}}, "ground_state": {"method": "r²SCAN", "program": "our DFT code", "energy_above_hull_meV_per_atom": 110, "magnetic_order": "antiferromagnetic"}, "notes_on_the_results": {"notes": ["The remaining notes are on the crystal's structure and ground state.", "DFT often gives a metal weak moments that the real one lacks, so this one's may not be real."]}, "run_times": {"this_property": ["Our DFT code, r²SCAN single point with Bader charges (20 atoms, 400 k-points, spin-polarised): 75 s on 16 vCPUs (AMD EPYC)."]}}